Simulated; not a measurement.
{"formula": "Ca3Ni6RuB2", "space_group": "R-3m", "property": "electric field gradients and quadrupole couplings", "method": {"name": "r²SCAN", "program": "our DFT code", "known_error": "In our tests on 74 crystals, 83 quadrupole couplings of various elements lay typically 10% from the measured ones, and within 25% four times in five, though small ones can be far off."}, "notes": ["The gradients are for atoms at rest. Vzz is the tensor's principal value of largest size. A coupling is the size of eQVzz/h, for the isotope's tabulated quadrupole moment Q (Stone, IAEA, INDC(NDS)-0833, 2021). A site's number counts its element's sites in the structure's order.", "The gradient at Ni is less sure than the known error says. In our repeats of gradients over 0.3 × 10²¹ V/m² that passed our other checks, our DFT code's and VASP's sizes differed by over a quarter at 17 of 48 sites of Ni and 12 of 44 of Ir, against 4% of all others."], "caution": "Some of these results are doubtful; see the notes after them.", "values": {"sites": {"Ca1": {"Vzz_1e21_V_per_m2": 4.75, "asymmetry": 0.0, "isotope": "43Ca", "quadrupole_coupling_size_MHz": 4.68, "highest_NQR_line_MHz": 1.0}, "Ca2": {"Vzz_1e21_V_per_m2": -0.22, "asymmetry": 0.0, "isotope": "43Ca", "quadrupole_coupling_size_MHz": 0.22, "highest_NQR_line_MHz": 0.047}, "Ni": {"Vzz_1e21_V_per_m2": -2.31, "asymmetry": 0.02, "isotope": "61Ni", "quadrupole_coupling_size_MHz": 9.03, "highest_NQR_line_MHz": 4.52}, "Ru": {"Vzz_1e21_V_per_m2": -14.1, "asymmetry": 0.0, "isotope": "101Ru", "quadrupole_coupling_size_MHz": 157, "highest_NQR_line_MHz": 47.1}, "B": {"Vzz_1e21_V_per_m2": -0.43, "asymmetry": 0.0, "Vzz_axis": "along c", "isotope": "11B", "quadrupole_coupling_size_MHz": 0.423, "highest_NQR_line_MHz": 0.211}}}, "structure": {"cell": {"a": 5.102, "c": 21.534}, "sites": [["Ca", "3a", 0, 0, 0], ["Ca", "6c", 0, 0, 0.146], ["Ni", "18h", 0.1617, 0.8383, 0.3969], ["Ru", "3b", 0, 0, 0.5], ["B", "6c", 0, 0, 0.3308]], "relaxed_in": "r²SCAN", "starting_structure": "a calculated one, made by putting other elements into a structure from the Materials Project or the Crystallography Open Database and relaxing it with the learned potential PET-OMat"}, "ground_state": {"method": "r²SCAN", "program": "our DFT code", "energy_above_hull_meV_per_atom": 42, "magnetic_order": "none"}, "notes_on_the_results": {"notes": ["By Löwdin's projections, B's p orbital along the axis of Vzz holds 1.00 electrons, and the two across it 0.91 each on average. These counts move charge from anions to cations, so they compare only between sites with like neighbours, and to about 0.03 electron. In our tests an imbalance of under 0.2 electron followed the gradient poorly.", "At Ca1, Ca2, Ni and Ru, a coarser mesh of k-points may change the gradient by up to a quarter, or by 0.04 × 10²¹ V/m² where it is small."]}, "run_times": {"this_property": ["Our DFT code, r²SCAN single point with electric field gradients (12 atoms, 1,323 k-points): 16 s on 16 vCPUs (Intel Xeon).", "Our DFT code, r²SCAN single point with electric field gradients (12 atoms, 675 k-points): 16 s on 4 vCPUs (AMD EPYC).", "Our DFT code, r²SCAN single point (12 atoms, 675 k-points): 44 s on 4 vCPUs (Intel Xeon).", "Together these used 8.3 vCPU-minutes."]}}